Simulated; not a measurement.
{"formula": "Ba2Cd(BO3)2", "space_group": "C2/m", "property": "band gap under pressure", "method": {"name": "r²SCAN, from cells of slightly less and more volume with the shape and atoms relaxed, at 0 K", "program": "dft", "known_error": "In our tests of r²SCAN on nine mostly stiff crystals without moments, the gap's dE/d ln V was on average 1.0 eV from the measured one and its dE/dP 7 meV per GPa, though a soft crystal's error per GPa can be many times that."}, "notes": ["The remaining notes are on the crystal's structure and ground state.", "The gap in r²SCAN is typically 20 to 30% too narrow, by our tests."], "structure": {"cell": {"a": 9.696, "b": 5.375, "c": 6.561, "beta": 118.63}, "sites": [["Ba", "4i", 0.2106, 0, 0.687], ["Cd", "2a", 0, 0, 0], ["B", "4i", 0.4396, 0, 0.241], ["O", "4i", 0.2816, 0, 0.1732], ["O", "8j", 0.0213, 0.278, 0.2741]], "relaxed_in": "r²SCAN", "starting_structure": "a calculated one from the Materials Project"}, "values": {"gap_slope_with_pressure_meV_per_GPa": 63.5, "gap_slope_with_log_volume_eV": -5.2, "least_direct_gap_slope_with_log_volume_eV": -5.2, "hydrostatic_bulk_modulus_GPa": 81.9}, "ground_state": {"method": "r²SCAN", "program": "dft", "energy_above_hull_meV_per_atom": 0, "band_gap_eV": 3.96, "magnetic_order": "none"}, "notes_on_the_results": {"notes": ["With 2% less and more volume (steps of 0.02 in ln V), and the shape and atoms relaxed, the pressure changes by +1.73 and −1.55 GPa, which is a bulk modulus of 81.9 GPa. Each 1% of volume changes a by 0.26%, b by 0.12% and c by 0.58%, and the angles too.", "The r²SCAN gap changes by +104 meV when squeezed and by −104 meV when stretched, so dE/d ln V is −5.20 eV and dE/dP is 63.5 meV per GPa.", "The gap stays direct, so the least direct gap has nearly the same slope."]}, "run_times": {"this_property": ["r²SCAN relaxation in a fixed cell, 7 runs (11 atoms, 240 k-points): from 9 s (2 steps) to 25 s (5 steps) on 16 vCPUs, summing to 1.8 min.", "r²SCAN single point with band energies, 3 runs (11 atoms, 60 k-points, bands at 64 k-points): 9 to 13 s each on 4 vCPUs (AMD EPYC), summing to 34 s.", "Together these used 31 vCPU-minutes."]}}